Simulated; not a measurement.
{"step": "Ti(N(CH3)2)3(Cp)* + H* → Ti(N(CH3)2)3* + CpH*", "abbreviations": {"CpH": "cyclopentadiene, C5H6", "Cp": "cyclopentadienyl, C5H5"}, "face": "C54-TiSi₂(111)", "about": "Part of a network of reactions for the thermal atomic layer deposition of TiSi2 on itself. The slab was cut from the crystal at rev-vdW-DF2's lattice (a = 4.805, b = 8.267, c = 8.541 Å), and is 6.9 Å thick, with its lowest 42% of atoms held and Si outermost. In rev-vdW-DF2 it had the lowest surface energy of 26 endings of 9 low-index faces that aren't polar, each in its smallest cell, at chemical potentials midway between those of the film's equilibria with its two neighbouring solids. In rev-vdW-DF2's tests of this slab with Cl, CO and an adatom, a finer k-mesh than the energies' moved an energy of adsorption by up to 0.01 eV (1.1%), a wider cell (where the site was the same) by 0.006 eV (0.5%), and more held layers by 0.04 eV (3.5%), where the percentages are of those energies' mean size. The film is taken to be this form of the crystal, though it may grow in another, or be amorphous.", "method": "Plane-wave PAW DFT in our DFT code. rev-vdW-DF2 made the structures and vibrations, from starts that learned potentials proposed, and r²SCAN+rVV10, optB88-vdW and RPBE are single points on those structures. optB88-vdW is close kin to rev-vdW-DF2, so their agreement shows little, and RPBE has no dispersion, so it binds large fragments too weakly. A star marks what is adsorbed. Each fragment is alone in its cell on a clean face, where a film that grows is crowded and rough. Energies are electronic, with no zero-point energy unless they say so. The slab is Ti32Si64, with its lowest 40 atoms held, in a cell of 1.82 nm² by 27.5 Å, with a dipole correction. Its k-mesh is 2×2 shifted for structures and 2×2 shifted for energies, which are extrapolated from a Gaussian smearing of 0.2 eV. Each energy had a search for lower electronic states. rev-vdW-DF2's also tested for a magnet, and the other methods have spin only where it found one. Wavenumbers are with the slab held still, so by the reduced mass the stretch of a bond to one of its atoms is too low, by up to about half where that atom is much the lighter. Reactants and products are each at their lowest found, and apart, from runs that aren't among those timed here. For a metal complex that any cycle doses, a whole silane, H2, O2, O3 and N2O, that is only among the forms in which it lands from the gas. Atoms count as bonded within 1.22 times the sum of their covalent radii plus 0.1 Å, and hollows of different stacking aren't told apart.", "search": "The learned potential PET-MAD began 64 scans, and refined the lowest. Another learned potential climbed from 32 copies of the lowest tops. DFT tried 2 of the lowest paths, and a lower one may exist. Moves between sites and conformers are taken to be faster than the step. One calculator jumped between all these structures, which is the likely cause of any warning on its trajectory's energy.", "known_errors": ["Against 15 barriers of small molecules on Ru, Rh, Ir and NiAl, derived from measurements (three are those of functionals that match molecular beams, one of them RPBE), the mean absolute error was 0.41 eV (46% of the mean size) in rev-vdW-DF2, 0.50 (55%) in r²SCAN+rVV10, 0.35 (39%) in optB88-vdW and 0.16 (18%) in RPBE. On average rev-vdW-DF2 put the 7 from the gas 0.56 eV (77%) too low, the 5 splittings on the surface 0.29 eV (31%) too low and the 3 recombinations 0.28 eV (22%) too high. In rev-vdW-DF2, 29 differences between them of over 0.2 eV (0.87 on average) were 58% off, and 86% had the right sign. So rev-vdW-DF2 missed our pass mark (0.2 eV and 25%, with differences under 50% off and 85% right in sign). RPBE met it. Trends between faces are barely tested. No measured case had a halogen, a precursor or a large ligand, or was on Mo or a silicide.", "In all 26 whole reactions that were checked against tabulated enthalpies (of metal halides, carbonyls and RuO₄), all four methods put the way from the gaseous precursor to the film too far uphill, by a mean 1.6 to 1.9 eV a molecule (47% to 57% of the mean size). Their spread doesn't show this error, and how it's shared among the steps is unknown.", "A random 162 steps were searched again on PET-MAD alone, about three times as hard and from another seed. In rev-vdW-DF2 its top was over 0.1 eV lower (about 14% of a typical barrier) in 24, and that much higher in 11. Only 10 of the lower ones were converged saddles that lead to the products, and those were at most 0.5 eV lower.", "As a test of the program alone, VASP made r²SCAN+rVV10 single points on the same structures for 1099 steps of smaller fragments without spin. Its barriers differed from our DFT code's by a mean 0.004 eV (0.6% of their mean size), and by at most 0.03."], "outcome": "The top is a saddle that was converged on DFT's forces, with a negative curvature along its mode. DFT relaxations from its two sides gave the structures before and after it. Those could stop at 0.05 eV/Å, so either may be a shelf and no true minimum. It's the highest point of a path of several stages, not all of which DFT followed.", "top_above_the_reactants_eV": {"rev-vdW-DF2": 1.98, "r²SCAN+rVV10": 2.14, "optB88-vdW": 1.95, "RPBE": 1.96, "range": "0.19 eV, 9% of their mean size (0.19 eV without RPBE)"}, "reaction_energy_eV": {"rev-vdW-DF2": -0.08, "r²SCAN+rVV10": -0.02, "optB88-vdW": -0.04, "RPBE": 0.12, "range": "0.20 eV, of values near zero (0.06 eV without RPBE)", "signs": "differ, but only by RPBE's"}, "rates": {"about": "By transition-state theory, at kT/h over the highest in free energy of the top and the two sides, with no tunnelling, diffusion or count of equivalent paths. Where two fragments meet, a constant is per site, and is to be multiplied by both coverages. The adsorbate's atoms vibrate harmonically on a rigid slab, with imaginary modes and those under 50 cm⁻¹ raised to that, which understates the entropy of what is loosely bound.", "°C": [200, 300, 400], "forward": {"rev-vdW-DF2_zero_point_change_to_the_top_eV": -0.17, "rev-vdW-DF2_prefactor_over_the_top_at_300_°C_per_s": "1.1e+14", "log10_rate_constant_per_s": {"rev-vdW-DF2": [-5.4, -1.9, 0.6], "r²SCAN+rVV10": [-7.2, -3.4, -0.7], "optB88-vdW": [-5.1, -1.7, 0.8], "RPBE": [-5.3, -1.8, 0.7], "range": [2.1, 1.7, 1.5], "range_without_RPBE": [2.1, 1.7, 1.5]}}, "backward": {"rev-vdW-DF2_zero_point_change_to_the_top_eV": -0.24, "rev-vdW-DF2_prefactor_over_the_top_at_300_°C_per_s": "8.2e+14", "log10_rate_constant_per_s": {"rev-vdW-DF2": [-4.6, -1.1, 1.4], "r²SCAN+rVV10": [-5.8, -2.0, 0.6], "optB88-vdW": [-3.9, -0.5, 2.0], "RPBE": [-2.3, 0.8, 3.0], "range": [3.5, 2.8, 2.4], "range_without_RPBE": [1.9, 1.5, 1.4]}}}, "in_rev-vdW-DF2": {"apart": {"Ti(N(CH3)2)3(Cp)*": "N to 1 Si", "H*": "H to 1 Si and 1 Ti", "Ti(N(CH3)2)3*": "Ti to 3 Si and 1 Ti; N to 1 Si (×2)", "CpH*": "C to 1 Si (×2)"}, "along_the_path": {"before": {"eV_against_the_top_on_the_structures_mesh": -1.77, "parting_Ti1–C31_Å": 2.38, "forming_C33–H39_Å": 2.78, "bonded": "N to 1 Si; H to 1 Si and 1 Ti"}, "top": {"eV_against_the_top_on_the_structures_mesh": 0.0, "parting_Ti1–C31_Å": 2.25, "forming_C33–H39_Å": 1.52, "bonded": "N to 1 Si; H to 1 Si"}, "after": {"eV_against_the_top_on_the_structures_mesh": -0.88, "parting_Ti1–C31_Å": 2.15, "forming_C33–H39_Å": 1.1, "bonded": "N to 1 Si; C to 1 Si"}}, "at_the_top": {"bonds_to_the_slab_Å": {"N24–Si(s)": [1.98], "H39–Si(s)": [1.78]}, "own_bonds_Å": {"Ti1–N6": 1.88, "C2–N6": 1.45, "N6–C7": 1.46, "Ti1–N15": 1.91, "C11–N15": 1.46, "N15–C16": 1.45, "Ti1–N24": 2.16, "C20–N24": 1.49, "N24–C25": 1.49, "Ti1–C29": 2.42, "Ti1–C31": 2.25, "C29–C31": 1.44, "C31–C33": 1.47, "C33–C35": 1.43, "C29–C37": 1.42, "C35–C37": 1.39}, "bader_charge_e": -0.32, "bader_charges_e": {"Ti1": 1.85, "C2": 0.33, "N6": -1.11, "C7": 0.3, "C11": 0.33, "N15": -1.09, "C16": 0.34, "C20": 0.26, "N24": -1.32, "C25": 0.27, "C29": -0.18, "C31": -0.28, "C33": -0.07, "C35": -0.05, "C37": -0.04}, "work_function_eV": {"clean": 4.68, "with_it": 3.52}, "largest_move_of_a_slab_atom_Å": 0.26, "wavenumbers_cm-1": "1106i 37 43 50 62 70 77 79 93 98 109 122 136 140 163 174 181 189 193 205 207 213 226 229 247 259 275 286 319 331 340 344 365 420 464 522 559 561 575 670 685 723 789 812 847 852 891 920 929 946 974 993 995 1022 1032 1037 1042 1055 1057 1059 1075 1081 1090 1103 1121 1124 1128 1132 1184 1229 1229 1230 1278 1340 1372 1374 1382 1392 1397 1398 1402 1408 1409 1415 1419 1422 1426 1428 1434 1434 1437 1442 1445 1456 2846 2863 2867 2874 2891 2893 2900 2903 2904 2909 2960 2967 2972 3018 3019 3023 3045 3053 3053 3061 3098 3112 3122", "structure_Å": "Ti1 0.00 0.00 3.29; C2 -2.70 1.38 2.75; H3 -2.96 1.82 1.77; H4 -3.17 2.01 3.53; H5 -3.13 0.37 2.80; N6 -1.26 1.34 2.93; C7 -0.67 2.67 2.87; H8 -0.81 3.13 1.87; H9 -1.12 3.34 3.62; H10 0.42 2.63 3.07; C11 1.56 -0.23 5.79; H12 1.13 -0.76 6.66; H13 2.06 -0.99 5.16; H14 2.35 0.45 6.17; N15 0.54 0.49 5.06; C16 -0.09 1.48 5.92; H17 -0.92 1.98 5.41; H18 -0.49 0.99 6.84; H19 0.63 2.24 6.25; C20 2.51 -1.23 2.33; H21 1.90 -2.05 1.93; H22 3.48 -1.24 1.80; H23 2.72 -1.42 3.40; N24 1.83 0.07 2.14; C25 2.75 1.15 2.61; H26 3.72 1.06 2.10; H27 2.33 2.14 2.37; H28 2.91 1.07 3.70; C29 -1.61 -1.59 4.15; H30 -1.74 -0.98 5.05; C31 -0.38 -2.18 3.69; H32 0.48 -2.38 4.34; C33 -0.73 -3.09 2.60; H34 -0.14 -3.99 2.41; C35 -2.16 -3.07 2.49; H36 -2.74 -3.66 1.79; C37 -2.67 -2.12 3.37; H38 -3.72 -1.85 3.46; H39 -0.32 -2.56 1.24; Si(s) 1.58 0.32 0.20; Si(s) 0.10 -2.98 -0.44"}}, "notes": ["Ti(N(CH3)2)3(Cp)* is taken as it lands from the gas, with no full bond from its Ti to the slab. A form with one may be much lower, and may be the one in which it lands on another face.", "Whatever has over nine atoms other than H is in a wider cell than the rest. Each energy is taken against its own cell's clean slab."], "run_times": ["a search for a fragment's poses with the learned potential PET-MAD (134 atoms): 1,696 s on 16 vCPUs (AMD EPYC).", "a search for a step's saddles with the learned potential PET-MAD (135 atoms): 6,071 s on 16 vCPUs (AMD EPYC).", "rev-vdW-DF2 search for a saddle and its ends in our DFT code, with the learned potential PET-MAD choosing the steps (135 atoms): 4,455 s on 16 vCPUs (Intel Xeon).", "rev-vdW-DF2 relaxation of a slab in our DFT code (96 atoms): 48 s on 16 vCPUs (AMD EPYC).", "rev-vdW-DF2 single point on a slab in our DFT code, with a search for lower electronic states, 3 runs (96 to 135 atoms): 40 to 766 s each on 16 vCPUs (AMD EPYC, Intel Xeon).", "r²SCAN+rVV10 single point on a slab in our DFT code, with a search for lower electronic states, 2 runs (96 to 135 atoms): 135 to 386 s each on 16 vCPUs (AMD EPYC, Intel Xeon).", "optB88-vdW single point on a slab in our DFT code, with a search for lower electronic states, 2 runs (96 to 135 atoms): 49 to 66 s each on 16 vCPUs (AMD EPYC).", "RPBE single point on a slab in our DFT code, with a search for lower electronic states, 2 runs (96 to 135 atoms): 27 to 62 s each on 16 vCPUs (AMD EPYC).", "searches for saddles and their ends with a learned potential, and not DFT (135 atoms): 11 s on one shared H100.", "rev-vdW-DF2 force constants of an adsorbate by finite differences in our DFT code, 7 runs (135 atoms): 695 to 2,895 s each on 16 vCPUs (AMD EPYC, Intel Xeon)."]}